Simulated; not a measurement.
{"formula": "Ca3AgO4", "space_group": "Pm-3m", "property": "electric field gradients and quadrupole couplings", "method": {"name": "r²SCAN", "program": "dft", "known_error": "In our tests on 74 crystals, 83 quadrupole couplings of various elements lay typically 10% from the measured ones, and within 25% four times in five, though small ones can be far off."}, "notes": ["The gradients are for atoms at rest. Vzz is the tensor's principal value of largest size. A coupling is the size of eQVzz/h, for the isotope's tabulated quadrupole moment Q (Stone, IAEA, INDC(NDS)-0833, 2021). A site's number counts its element's sites in the structure's order."], "caution": "Some of these results are doubtful; see the notes after them.", "values": {"sites": {"Ag": {"Vzz_1e21_V_per_m2": 0.0}, "Ca": {"Vzz_1e21_V_per_m2": -0.27, "asymmetry": 0.0, "isotope": "43Ca", "quadrupole_coupling_size_MHz": 0.266, "highest_NQR_line_MHz": 0.057}, "O1": {"Vzz_1e21_V_per_m2": 0.0}, "O2": {"Vzz_1e21_V_per_m2": 12.3, "asymmetry": 0.0, "Vzz_axis": "along ⟨100⟩ (towards a neighbouring Ag)", "isotope": "17O", "quadrupole_coupling_size_MHz": 7.63, "highest_NQR_line_MHz": 2.29}}}, "structure": {"cell": {"a": 4.745}, "sites": [["Ag", "1a", 0, 0, 0], ["Ca", "3c", 0, 0.5, 0.5], ["O", "1b", 0.5, 0.5, 0.5], ["O", "3d", 0.5, 0, 0]], "relaxed_in": "r²SCAN", "starting_structure": "a calculated one from the Open Quantum Materials Database"}, "ground_state": {"method": "r²SCAN", "program": "dft", "energy_above_hull_meV_per_atom": 8, "magnetic_order": "none"}, "notes_on_the_results": {"notes": ["By Löwdin's projections, O2's p orbital along the axis of Vzz holds 1.50 electrons, and the two across it 1.76 each on average. These counts move charge from anions to cations, so they compare only between sites with like neighbours, and to about 0.03 electron. In our tests such counts followed large changes of a gradient, but not always those of about 10%.", "At Ca, a coarser mesh of k-points may change the gradient by up to a quarter, or by 0.04 × 10²¹ V/m² where it is small.", "The remaining notes are on the crystal's structure and ground state.", "By the formula's charges, there are holes on its Ag or its anions, which r²SCAN may spread too far. So the real crystal may have moments or a gap, as most other salts with such holes do in our calculations."]}, "run_times": {"this_property": ["r²SCAN single point with electric field gradients, 2 runs (8 atoms): 7 s (2,048 k-points) and 33 s (3,456 k-points) on 4 vCPUs.", "r²SCAN single point (8 atoms, 864 k-points): 15 s on 4 vCPUs (Intel Xeon).", "Together these used 3.7 vCPU-minutes."]}}